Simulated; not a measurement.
{"formula": "MnPd7As2", "space_group": "I4/mmm", "property": "electric field gradients and quadrupole couplings", "method": {"name": "r²SCAN", "program": "dft", "known_error": "In our tests on 74 crystals, none a known magnet or with a U, 83 quadrupole couplings lay typically 10% from the measured ones, but small ones can be far off, and in four salts with nearly degenerate d orbitals Fe's Mössbauer splittings were mostly 1.6 to 3 times too large."}, "notes": ["The gradients are for atoms at rest. Vzz is the tensor's principal value of largest size. A coupling is the size of eQVzz/h, for the isotope's tabulated quadrupole moment Q (Stone, IAEA, INDC(NDS)-0833, 2021). A site's number counts its element's sites in the structure's order.", "The gradients are those of the magnetic state, whose order, uneven filling of the orbitals or slight distortion can give a site a gradient or an asymmetry that the structure's symmetry forbids. Where it makes a site's atoms differ, the largest is given. An NQR line leaves out the hyperfine field of that order, which would split it.", "The remaining notes are on the crystal's structure and ground state.", "r²SCAN can give a metal moments that are too large, or that the real one lacks, and can choose the wrong order."], "caution": "Some of these results are doubtful; see the notes after them.", "structure": {"cell": {"a": 3.989, "c": 20.085}, "sites": [["Mn", "2a", 0, 0, 0], ["Pd", "2b", 0, 0, 0.5], ["Pd", "4d", 0, 0.5, 0.25], ["Pd", "8g", 0, 0.5, 0.0971], ["As", "4e", 0, 0, 0.3301]], "relaxed_in": "r²SCAN", "starting_structure": "a calculated one from the Alexandria database"}, "values": {"sites": {"Mn": {"Vzz_1e21_V_per_m2": -0.22, "asymmetry": 0.0, "isotope": "55Mn", "quadrupole_coupling_size_MHz": 1.74, "highest_NQR_line_MHz": 0.521}, "Pd1": {"Vzz_1e21_V_per_m2": null}, "Pd2": {"Vzz_1e21_V_per_m2": null}, "Pd3": {"Vzz_1e21_V_per_m2": null}, "As": {"Vzz_1e21_V_per_m2": -1.47, "asymmetry": 0.0, "Vzz_axis": "along c", "isotope": "75As", "quadrupole_coupling_size_MHz": 11.0, "highest_NQR_line_MHz": 5.52}}}, "ground_state": {"method": "r²SCAN", "program": "dft", "energy_above_hull_meV_per_atom": 19, "magnetic_order": "ferromagnetic"}, "notes_on_the_results": {"notes": ["In 10²¹ V/m², Vzz comes out as −2.73 (asymmetry 0.00) at Pd1, +0.83 (asymmetry 0.00) at Pd2 and +2.1 (asymmetry 0.23) at Pd3. That isn't given as a value, since it's what is left of large parts that cancel, on which our codes have disagreed.", "By Löwdin's projections, As's p orbital along the axis of Vzz holds 1.20 electrons, and the two across it 1.17 each on average. These counts move charge from anions to cations, so they compare only between sites with like neighbours, and to about 0.03 electron. In our tests an imbalance of under 0.2 electron followed the gradient poorly.", "At Mn, a coarser mesh of k-points may change the gradient by up to a quarter, or by 0.04 × 10²¹ V/m² where it is small."]}, "run_times": {"this_property": ["r²SCAN single point with electric field gradients, 2 runs (10 atoms, spin-polarised): 45 s (1,152 k-points) and 69 s (2,700 k-points) on 16 vCPUs (AMD EPYC).", "r²SCAN single point (10 atoms, 784 k-points, spin-polarised): 40 s on 16 vCPUs (AMD EPYC).", "Together these used 41 vCPU-minutes."]}}